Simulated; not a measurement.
{"formula": "Pd3PtSe4", "space_group": "P4_2/m", "property": "relaxed structure and formation energy", "method": {"name": "r²SCAN", "program": "our DFT code", "known_error": "On compounds other than oxides and halides in our tests, it missed measured formation enthalpies by 0.06 eV per atom and volumes by 1.6% on average. Its competing phases and elements may have used any of our builds. Put on one zero, their energies agreed within 0.13 meV per atom in nine of ten, but about one magnetic run in fifty ended in another state."}, "notes": ["A learned potential took the relaxation's first steps, and DFT finished it. No distortion of lower symmetry was looked for, except any that an order of spins or orbitals brings, so the crystal may be unstable against one.", "The values with spin–orbit coupling rest on a further run, with no atom moved. All the others leave it out. In our tests on six compounds, our DFT code and VASP differed by 0.01 eV per atom on average in the coupling's effect on the formation energy.", "The hull is built from a list of measured and predicted phases of these elements, in the same method. Most of those were relaxed by a learned potential and then loosely by DFT, which in a few left the potential's cell as it was.", "In our tests the cohesive energies of 22 transition metals missed by 0.4 eV per atom on average, and a compound carries its elements' errors in proportion.", "A label such as Pd1 counts that element's sites, in the structure's order.", "The formation energy is relative to fcc Pd (ferromagnetic in r²SCAN, unlike the real metal; the moments lower that metal by about 10 meV per Pd atom), fcc Pt and trigonal Se.", "Our list of phases has no other structure of this formula, so none was compared."], "caution": "Some of these results are doubtful; see the notes after them.", "structure": {"cell": {"a": 6.795, "c": 6.972}, "sites": [["Pd", "2e", 0, 0, 0.25], ["Pd", "4j", 0.4668, 0.2583, 0], ["Pt", "2c", 0, 0.5, 0], ["Se", "8k", 0.1918, 0.3093, 0.2284]], "relaxed_in": "r²SCAN", "before_relaxation": {"source": "a calculated one, made by putting other elements into a structure from the Materials Project or the Crystallography Open Database and relaxing it with the learned potential PET-OMat", "space_group": "P4_2/m", "cell": {"a": 6.831, "c": 7.04}, "sites": [["Pd", "2e", 0, 0, 0.25], ["Pd", "4j", 0.4663, 0.2571, 0], ["Pt", "2c", 0, 0.5, 0], ["Se", "8k", 0.192, 0.3098, 0.2286]]}}, "values": {"formation_energy_eV_per_atom": -0.39, "energy_above_hull_meV_per_atom": 1, "cohesive_energy_eV_per_atom": 3.9, "band_gap_eV": 0.0, "states_at_fermi_level_per_eV_per_atom": null, "unenhanced_sommerfeld_coefficient_mJ_per_K2_per_mol_of_atoms": null, "density_g_per_cm3": 8.57, "volume_Å3_per_atom": 20.12, "magnetic_order": "none", "formation_energy_with_spin_orbit_eV_per_atom": -0.378, "band_gap_with_spin_orbit_eV": 0.0, "states_at_fermi_level_with_spin_orbit_per_eV_per_atom": null, "dimensions_of_bonding": 3, "is_polar": false, "nearest_neighbours_Å": {"Pt–Se": 2.43, "Pd–Se": 2.47}, "neighbours": {"Pd1": "4 Se at 2.48 Å [PdSe₄ square]", "Pd2": "4 Se (2 at 2.47 and 2 at 2.48 Å) [PdSe₄ square, angles 80 to 100°]", "Pt": "4 Se at 2.43 Å [PtSe₄ square, angles 82 to 98°]", "Se": "1 Pt at 2.43 Å and 3 Pd (1 at 2.47 and 2 at 2.48 Å)"}, "shortest_distances_of_other_pairs_Å": {"Pd–Pd": 3.32, "Pd–Pt": 3.57}, "lowest_mixture_of_other_formulas": [{"formula": "PdSe", "space_group": "P4_2/m", "share_of_atoms": 0.75, "formation_energy_eV_per_atom": -0.389, "structure_is_from": "the Materials Project"}, {"formula": "Pt5Se4", "space_group": "P2_1/c", "share_of_atoms": 0.188, "formation_energy_eV_per_atom": -0.375, "structure_is_from": "the Materials Project"}, {"formula": "PtSe2", "space_group": "P-3m1", "share_of_atoms": 0.062, "formation_energy_eV_per_atom": -0.458, "structure_is_from": "the Materials Project"}], "energy_above_that_mixture_meV_per_atom": 1}, "notes_on_the_results": {"notes": ["Through its 4 Se, Pd1 shares corners with 8 Pd (Pd–Se–Pd 108 to 125°) and 4 Pt. Through its 4 Se, Pd2 shares an edge with 1 Pt, and corners with 8 Pd (Pd–Se–Pd 108 to 125°) and 2 Pt. Through its 4 Se, Pt shares edges with 2 Pd, and corners with 8 Pd.", "No lower state came from starting with parallel spins.", "It has no gap, as the valence and conduction bands overlap, by at least 0.10 eV.", "With spin–orbit coupling it has no gap, as the valence and conduction bands overlap by at least 0.11 eV. Without it there is none, as they overlap by at least 0.10 eV. The two overlaps come from different k-points, so a change in them needn't all be the coupling's.", "Its bands, in r²SCAN, touch or overlap only slightly, and that functional can close a real gap.", "No value is given for the states at the Fermi level or the Sommerfeld coefficient, since the states vary too steeply with energy there for an average to describe them."]}, "run_times": {"relaxation_and_ground_state": ["The learned potential PET-MAD, first guess at the structure, which DFT may not use (16 atoms): 12 s on 4 vCPUs (Intel Xeon).", "Our DFT code, r²SCAN single point, 2 runs (16 atoms): 14 s (96 k-points, light settings) and 20 s (36 k-points, spin-polarised) on 4 vCPUs (AMD EPYC).", "Our DFT code, r²SCAN single point, 3 runs (16 atoms): from 9 s (96 k-points, spin-polarised, light settings) to 14 s (250 k-points) on 16 vCPUs, summing to 35 s.", "Our DFT code, r²SCAN relaxation (16 atoms, 128 k-points, 5 steps): 20 s on 16 vCPUs (AMD EPYC).", "Our DFT code, r²SCAN single point with band energies, 2 runs (16 atoms, 128 k-points): 19 s (bands at 117 k-points) and 24 s (bands at 361 k-points) on 16 vCPUs (AMD EPYC).", "Our DFT code, r²SCAN single point with band energies (16 atoms, 128 k-points, bands at 6 k-points): 24 s on 4 vCPUs (AMD EPYC).", "Our DFT code, r²SCAN single point with density of states (16 atoms, 54 k-points, 432-point k-mesh for the density of states): 12 s on 16 vCPUs (AMD EPYC).", "Our DFT code, r²SCAN+SOC single point with density of states (16 atoms, 54 k-points, 432-point k-mesh for the density of states): 36 s on 16 vCPUs (Intel Xeon).", "Our DFT code, r²SCAN+SOC single point with band energies (16 atoms, 54 k-points, bands at 11 k-points): 19 s on 16 vCPUs (AMD EPYC).", "Together these used 49 vCPU-minutes."]}}